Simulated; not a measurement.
{"formula": "BaNi2SbAs", "space_group": "I4mm", "property": "Bader charges", "method": {"name": "r²SCAN, with Bader's analysis of the density", "program": "our DFT code", "known_error": "In our tests on over 100 crystals, our DFT code's and VASP's mean charges of an element differed by 0.01 e in the median, and by about 0.3 e at most, in perchlorates, where our DFT code's match a calculation with all the electrons."}, "notes": ["A Bader charge is not an oxidation state: in a salt it's usually smaller, and in an alloy it also counts how the atoms share the space.", "Our own script averages the atoms' charges, and gives any maximum of the density on a bond between two like atoms of a non-metal or metalloid to those atoms.", "Electrons between the atoms, as in an electride, count as an atom's unless the density has a maximum there.", "The values leave out spin–orbit coupling."], "structure": {"cell": {"a": 4.244, "c": 12.165}, "sites": [["Ba", "2a", 0, 0, 0], ["Ni", "4b", 0, 0.5, 0.2313], ["Sb", "2a", 0, 0, 0.3401], ["As", "2a", 0, 0, 0.6495]], "relaxed_in": "r²SCAN", "starting_structure": "a calculated one from the Open Quantum Materials Database"}, "values": {"mean_charges_e": {"Ba": 1.3, "Ni": -0.08, "Sb": -0.43, "As": -0.7}, "mean_basin_volumes_Å3": {"Ba": 26.9, "Ni": 14.6, "Sb": 29.4, "As": 24.1}}, "ground_state": {"method": "r²SCAN", "program": "our DFT code", "energy_above_hull_meV_per_atom": 61, "magnetic_order": "none"}, "run_times": {"this_property": ["Our DFT code, r²SCAN single point with Bader charges (5 atoms, 800 k-points): 27 s on 4 vCPUs (AMD EPYC)."]}}